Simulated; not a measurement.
{"formula": "AgMn2PaO6", "space_group": "R3", "property": "band gap", "method": {"name": "HSE06, without phonons or spin–orbit coupling, but for the values that name the coupling", "program": "dft", "known_error": "In our tests on 44 magnetic insulators of 3d metals, HSE06 missed the measured gap, mostly an edge of absorption, by 0.7 eV on average, and was usually too wide."}, "notes": ["The least direct gap is taken within one spin.", "That is with the moments along c, and is only an estimate, since a magnet's band edges may be other states in the two methods.", "Coordinates of k are in the reciprocal axes of the conventional cell.", "The remaining notes are on the crystal's structure and ground state.", "Few compounds of Pa have been made, so a missing competing phase is likelier than usual.", "r²SCAN+U can choose the wrong magnetic order, or give one to a crystal that really has none."], "structure": {"cell": {"a": 5.424, "c": 14.366}, "sites": [["Ag", "3a", 0, 0, 0], ["Mn", "3a", 0, 0, 0.228], ["Mn", "3a", 0, 0, 0.7401], ["Pa", "3a", 0, 0, 0.5259], ["O", "9b", 0.0624, 0.3541, 0.815], ["O", "9b", 0.0894, 0.7528, 0.2984]], "relaxed_in": "r²SCAN+U (U = 1.7 eV on Mn)", "starting_structure": "a calculated one from the Alexandria database"}, "values": {"band_gap_eV": 1.59, "gap_type": "indirect", "valence_top_at": "zone-boundary point k = (0.5, 0, 0.5)", "conduction_bottom_at": "zone-boundary point k = (0, 0.5, 1)", "least_direct_gap_eV": 1.9, "least_direct_gap_at": "zone-boundary point k = (0.5, 0, 0.5)", "band_gap_with_spin_orbit_eV": 1.57, "sizes_of_the_largest_moments_within_atomic_spheres_μB": {"Mn": 4.08}}, "ground_state": {"method": "r²SCAN+U", "program": "dft", "energy_above_hull_meV_per_atom": 151, "band_gap_eV": 0.88, "band_gap_with_spin_orbit_eV": 0.86, "magnetic_order": "ferromagnetic"}, "notes_on_the_results": {"notes": ["Both edges belong to the majority spin.", "The gap with spin–orbit coupling is HSE06's, less the 0.02 eV that the coupling takes from the gap in r²SCAN+U on this structure."]}, "run_times": {"this_property": ["HSE06 single point with band energies (10 atoms, 4×4×4 k-mesh, bands at 2 k-points, spin-polarised): 50 s on 16 vCPUs (Intel Xeon)."]}}